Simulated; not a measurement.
{"material": "amorphous Ge₄₁Sb₂₇S₂₅Te₇", "family": "selector and phase-change alloys", "design": {"base": "Ge", "second": "Te", "second_percent": 7, "third": "S", "third_percent": 25, "fourth": "Sb", "fourth_percent": 27}, "nominal_atomic_percent": {"Ge": 41.0, "S": 25.0, "Sb": 27.0, "Te": 7.0}, "method": "One cell of this glass, which learned potentials quenched from the melt and DFT then relaxed. One cell's values scatter about the glass's. The melts were cooled under a load, which was chosen to bring six trial glasses near their measured densities. So fast a quench leaves more disorder than a real glass has, and the composition may really crystallise or unmix. VASP then calculated the cells in r²SCAN+rVV10 at one k-point, without spin. A cell counts as relaxed if no force is over 0.15 eV/Å. A learned potential proposes how the ions follow a strain or a field, and directions in which it slides are pinned. That can leave one cell's modulus a fifth too high. The moduli are Voigt's averages, an upper bound. Neighbours are counted within 0.4 Å of the sum of their covalent radii but not across four-membered rings, and their means are over the atoms. The mean bond length averages each kind of bond's median. The formation energy is from the elements' crystals and molecules, whose runs had their own cutoff and k-meshes, with no correction. The electrons' responses are plain r²SCAN's. The spectrum is of independent electrons on a finer mesh, with the empty bands raised by HSE06's shift. Tauc's line is fitted where α is 100,000 to 400,000 per cm. The index is at 1550 nm, from that spectrum alone. The index leaves out the defects' absorption, below the Tauc gap or under 0.25 eV in r²SCAN. A nearly gapless cell's index can be a fifth from the others'.", "check_against_measurements": {"summary": "Against measurements on chalcogenide films and glasses, this method's mean error, and its root-mean-square error in a change, were: density 3% low and 4% (32 cases, and 1 with no value); Young's modulus 14% low and 20% (32 cases); index 7% high and 11% (18 cases); dielectric constant κ 4% high and 24% (8 cases, and 2 with no value); Tauc gap 22% low and 29% (27 cases). Over amorphous materials of all sorts, they were 1% high and 2% for 50 bond lengths, and 1% high and 13% for 53 coordination numbers. Between like materials the Tauc gap did no better than predicting no change. There were too few cases to judge dielectric constant κ. No formation energy or thermal conductivity was compared.", "properties": {"density": {"bar": "met", "least_change_taken_as_resolved": "10%"}, "Young's modulus": {"bar": "missed, with an error in a change of 20%, against a bar of 13% and 44% for predicting no change", "least_change_taken_as_resolved": "22%"}, "refractive index": {"bar": "missed, with an error in a change of 11%, against a bar of 3.5% and 22% for predicting no change", "least_change_taken_as_resolved": "13%"}, "mean bond length": {"bar": "missed, with an error in a change of 2.7% among films, against a bar of 2% and 22% for predicting no change", "least_change_taken_as_resolved": "4%"}, "mean coordination number": {"bar": "missed, with an error in a change of 13% (15% among films), against a bar of 10% and 69% for predicting no change", "least_change_taken_as_resolved": "17%"}}, "failed": {"Tauc gap, between like materials": "an error in a change of 29%, against a bar of 9% and 24% for predicting no change"}}, "atoms_in_the_cell": {"Ge": 40, "S": 24, "Sb": 26, "Te": 7}, "density_g_per_cm3": 4.875, "youngs_modulus_gpa": 40.151, "mean_coordination": 3.134, "mean_bond_length_angstrom": 2.564, "formation_energy_ev_per_atom": -0.004, "refractive_index": 4.615, "bulk_modulus_gpa": 27.649, "shear_modulus_gpa": 15.959, "hse06_gap_between_levels_at_gamma_ev": 0.52, "failures": ["It gave no response to a field. Its gap in r²SCAN is under 0.25 eV, which is too narrow for a finite field."], "structure_from_the_learned_potential": {"cubic_cell_side_angstrom": 13.776, "positions_angstrom": {"Ge": [[11.18, 7.951, 11.551], [10.866, 10.444, 4.127], [12.103, 9.209, 8.164], [10.731, 1.639, 3.153], [4.599, 10.894, 3.291], [10.159, 2.762, 5.241], [8.538, 6.572, 1.058], [3.953, 7.821, 8.59], [12.883, 0.61, 3.251], [9.221, 6.601, 7.95], [13.198, 13.651, 5.579], [8.557, 12.154, 1.33], [0.993, 10.52, 10.187], [8.325, 0.897, 10.093], [8.681, 0.325, 3.032], [11.933, 13.224, 0.056], [13.341, 9.803, 4.359], [0.843, 2.121, 2.41], [2.861, 0.798, 2.767], [0.482, 10.085, 0.836], [11.822, 6.057, 5.225], [1.152, 4.1, 3.928], [2.722, 9.678, 11.805], [8.676, 4.096, 0.988], [6.09, 7.688, 7.422], [4.457, 12.911, 5.915], [1.561, 2.167, 8.425], [4.075, 5.668, 5.703], [6.085, 9.557, 1.796], [7.276, 5.699, 10.612], [9.955, 11.96, 12.972], [7.733, 11.68, 6.951], [8.529, 12.212, 9.286], [3.262, 3.729, 11.296], [4.188, 9.383, 5.23], [10.969, 3.415, 1.548], [5.014, 12.497, 9.65], [9.015, 13.27, 5.428], [6.848, 0.791, 12.986], [0.578, 2.763, 0.07]], "S": [[11.174, 7.2, 8.868], [6.47, 12.468, 0.434], [2.025, 13.724, 8.449], [6.086, 13.327, 7.52], [9.256, 1.322, 6.706], [9.109, 0.316, 12.311], [0.116, 2.38, 10.161], [6.767, 11.065, 10.139], [1.842, 8.562, 13.519], [13.668, 8.608, 9.966], [11.154, 12.314, 5.642], [7.793, 8.136, 8.788], [8.186, 10.208, 2.419], [3.427, 7.432, 4.419], [8.849, 4.771, 9.164], [0.552, 8.679, 2.684], [6.364, 9.185, 5.786], [8.443, 4.076, 4.544], [6.214, 5.687, 6.458], [10.055, 9.352, 6.047], [3.891, 11.415, 12.645], [5.903, 12.484, 4.17], [6.005, 0.7, 10.773], [12.616, 12.466, 2.066]], "Sb": [[3.952, 3.928, 3.731], [11.727, 4.06, 6.955], [9.343, 7.135, 5.282], [0.311, 2.607, 6.075], [4.415, 1.569, 0.683], [7.188, 2.738, 2.858], [7.791, 3.545, 12.319], [12.033, 13.337, 10.16], [5.126, 4.099, 13.195], [10.53, 10.898, 10.384], [2.382, 1.462, 12.369], [2.482, 5.683, 7.865], [10.661, 7.702, 2.246], [0.556, 5.457, 13.741], [0.035, 12.314, 8.109], [6.077, 10.266, 12.889], [2.356, 11.959, 2.33], [1.794, 5.907, 11.199], [3.981, 3.34, 8.749], [13.253, 4.783, 9.879], [3.369, 1.572, 5.247], [11.89, 2.11, 13.145], [11.818, 5.34, 12.337], [6.383, 7.014, 2.616], [1.338, 11.734, 5.01], [12.515, 5.461, 2.651]], "Te": [[0.074, 12.375, 12.141], [8.459, 7.566, 12.366], [4.453, 6.495, 0.646], [11.56, 9.331, 0.177], [4.611, 7.934, 11.1], [2.995, 9.995, 7.567], [13.609, 7.82, 6.141]]}}, "structure_relaxed_by_dft": {"cubic_cell_side_angstrom": 13.811, "positions_angstrom": {"Ge": [[10.898, 7.955, 11.587], [10.944, 10.291, 4.118], [12.166, 9.279, 8.199], [10.799, 1.636, 3.17], [4.546, 10.961, 3.275], [10.232, 2.705, 5.282], [8.443, 6.571, 1.18], [3.992, 7.953, 8.605], [12.94, 0.569, 3.172], [9.283, 6.598, 8.011], [13.19, 13.656, 5.532], [8.628, 12.127, 1.402], [1.144, 10.549, 10.12], [8.423, 0.838, 10.175], [8.791, 0.277, 3.102], [12.027, 13.274, 0.025], [13.461, 9.782, 4.34], [0.853, 2.089, 2.312], [2.91, 0.86, 2.704], [0.592, 10.098, 0.827], [11.906, 6.074, 5.223], [1.074, 4.069, 3.851], [2.819, 9.712, 11.876], [8.641, 4.1, 1.11], [6.103, 7.714, 7.397], [4.436, 13.051, 5.98], [1.558, 2.216, 8.432], [4.003, 5.704, 5.755], [6.035, 9.593, 1.791], [7.28, 5.552, 10.663], [10.085, 11.858, 13.075], [7.619, 11.659, 6.93], [8.52, 12.224, 9.281], [3.273, 3.854, 11.339], [4.156, 9.424, 5.209], [10.966, 3.489, 1.626], [5.023, 12.673, 9.739], [9.054, 13.251, 5.527], [7.061, 0.839, 13.152], [0.471, 2.857, 0.001]], "S": [[11.264, 7.232, 8.85], [6.55, 12.513, 0.531], [1.977, 13.8, 8.481], [6.087, 13.46, 7.565], [9.616, 1.187, 6.828], [9.22, 0.147, 12.323], [0.107, 2.486, 10.168], [6.683, 11.1, 10.05], [2.195, 8.662, 13.759], [13.673, 8.712, 10.048], [11.17, 12.227, 5.55], [7.821, 8.143, 8.77], [8.113, 10.243, 2.568], [3.359, 7.459, 4.449], [9.019, 4.783, 9.31], [0.611, 8.651, 2.667], [6.34, 9.084, 5.636], [8.362, 3.869, 4.72], [6.163, 5.66, 6.517], [10.041, 9.314, 6.043], [3.994, 11.53, 12.592], [5.877, 12.489, 4.266], [6.126, 0.747, 10.939], [12.589, 12.429, 2.067]], "Sb": [[3.858, 4.024, 3.697], [11.772, 4.09, 6.955], [9.379, 7.044, 5.341], [0.281, 2.578, 6.053], [4.369, 1.386, 0.479], [7.212, 2.574, 2.908], [7.973, 3.51, 12.395], [11.967, 13.409, 10.11], [5.205, 3.965, 13.233], [10.534, 10.865, 10.319], [2.25, 1.585, 12.286], [2.456, 5.75, 7.954], [10.623, 7.788, 2.278], [0.439, 5.58, 13.735], [13.735, 12.479, 8.009], [6.178, 10.401, 12.925], [2.321, 12.084, 2.331], [1.794, 6.064, 11.245], [3.977, 3.418, 8.779], [13.314, 4.895, 9.818], [3.317, 1.66, 5.219], [11.746, 2.267, 13.186], [11.779, 5.312, 12.256], [6.262, 7.041, 2.681], [1.357, 11.809, 5.039], [12.579, 5.53, 2.63]], "Te": [[0.073, 12.499, 12.007], [8.293, 7.48, 12.499], [4.405, 6.349, 0.622], [11.645, 9.203, 0.134], [4.716, 8.012, 11.104], [3.111, 10.166, 7.578], [13.704, 7.828, 6.14]]}}, "run_times": ["melt and quench on a learned NEP in LAMMPS, and an anneal on PET-MAD-S 1.6, 6 runs (97 to 103 atoms): 931 to 1,411 s each on 4 vCPUs (AMD EPYC).", "r²SCAN+rVV10 relaxation in VASP, 6 runs (97 to 103 atoms): 389 to 4,934 s each on 16 vCPUs (AMD EPYC, Intel Xeon).", "r²SCAN response to a field in VASP, with no result, 2 runs: 56 to 131 s each on 16 vCPUs (AMD EPYC, Intel Xeon).", "r²SCAN+rVV10 elastic constants in VASP, 6 runs (97 to 103 atoms): 657 to 2,265 s each on 16 vCPUs (AMD EPYC, Intel Xeon).", "HSE06 levels in VASP, 4 runs (97 to 103 atoms): 122 to 243 s each on 16 vCPUs (AMD EPYC, Intel Xeon).", "r²SCAN optical spectrum in VASP, 4 runs (97 to 103 atoms): 411 to 776 s each on 16 vCPUs (AMD EPYC, Intel Xeon).", "r²SCAN response to a field in VASP, 2 runs (103 atoms): 3,349 to 8,964 s each on 16 vCPUs (AMD EPYC).", "r²SCAN+rVV10 force constants in VASP, 2 runs (103 atoms): 577 to 791 s each on 16 vCPUs (AMD EPYC)."]}